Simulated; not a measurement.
{"formula": "AuZn2", "space_group": "I4/mmm", "property": "electric field gradients and quadrupole couplings", "method": {"name": "r²SCAN", "program": "dft", "known_error": "These runs use's own PAW data, which differ from the ground state's."}, "notes": ["The gradients are for atoms at rest. Vzz is the tensor's principal value of largest size. A coupling is the size of eQVzz/h, for the isotope's tabulated quadrupole moment Q (Stone, IAEA, INDC(NDS)-0833, 2021).", "Spin–orbit coupling is left out, which can move the gradients at and beside Au. In our tests it moved some heavy elements' by next to nothing, and Bi's in Bi₂Se₃ by over half."], "caution": "Some of these results are doubtful; see the notes after them.", "structure": {"cell": {"a": 3.339, "c": 8.217}, "sites": [["Au", "2a", 0, 0, 0], ["Zn", "4e", 0, 0, 0.3313]], "relaxed_in": "r²SCAN", "starting_structure": "a calculated one, made by putting other elements into a structure from the Materials Project or the Crystallography Open Database and relaxing it with the learned potential PET-OMat"}, "values": {"sites": {"Au": {"Vzz_1e21_V_per_m2": -21.0, "asymmetry": 0.0, "Vzz_axis": "along c (towards a neighbouring Zn)", "isotope": "197Au", "quadrupole_coupling_size_MHz": 278, "highest_NQR_line_MHz": 139}, "Zn": {"Vzz_1e21_V_per_m2": -2.98, "asymmetry": 0.0, "isotope": "67Zn", "quadrupole_coupling_size_MHz": 8.8, "highest_NQR_line_MHz": 2.64}}}, "ground_state": {"method": "r²SCAN", "program": "dft", "energy_above_hull_meV_per_atom": 22, "magnetic_order": "none"}, "notes_on_the_results": {"notes": ["By Löwdin's projections in the DFT code, Au's d orbitals hold 9.77 electrons, and dxy + dx²−y² − (dxz + dyz)/2 − dz² is +0.02, with z along the axis of Vzz. These counts move charge from anions to cations, so they compare only between sites with like neighbours, and to about 0.03 electron. A positive imbalance makes Vzz more positive, but uneven p orbitals, which aren't counted, often outweigh it.", "The gradient at Au is less sure than the known error says. Those of linear gold(I) were 11 to 38% too small, and those of square-planar gold(III) up to 1.9 mm/s off, most of all where the measured one is near zero.", "At Zn, a coarser mesh of k-points may change the gradient by up to a quarter, or by 0.04 × 10²¹ V/m² where it is small.", "The remaining notes are on the crystal's structure and ground state.", "Another structure of this formula, one built by analogy with a form of Mg₂Au, in space group Pnma, lies 21 meV per atom below the crystal."]}, "run_times": {"this_property": ["r²SCAN single point with electric field gradients (3 atoms, 23,328 k-points): 45 s on 4 vCPUs (Intel Xeon).", "r²SCAN single point with electric field gradients on a coarser k-mesh as a check (3 atoms, 9,000 k-points): 45 s on 4 vCPUs (Intel Xeon).", "r²SCAN single point (3 atoms, 4,608 k-points): 20 s on 4 vCPUs (Intel Xeon).", "Together these used 7.3 vCPU-minutes."]}}